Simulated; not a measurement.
{"formula": "La6CuSn2", "space_group": "P-62m", "property": "plasma frequency and Fermi velocity", "method": {"name": "r²SCAN", "program": "The DFT code and BoltzTraP2 26.3.1", "known_error": "In our tests on 28 metals, its plasma frequencies missed the measured ones by 13% in the median and were mostly too high, most of all in the magnets Fe and FeSn, at 1.7 and 2.6 times the measured."}, "notes": ["BoltzTraP2 interpolated the bands from 540 irreducible k-points. The sums over the Fermi surface are at 300 K, without spin–orbit coupling. The plasma frequency is Drude's, unscreened. All electrons are taken to have one mean free path λ, which isn't calculated. Correlations that make electrons heavier are left out.", "These are the figures of the magnetic order that is given, and can change much with that order.", "The remaining notes are on the crystal's structure and ground state.", "r²SCAN can give a metal moments that are too large, or that the real one lacks, and can choose the wrong order."], "structure": {"cell": {"a": 8.422, "c": 4.646}, "sites": [["La", "3f", 0.4376, 0, 0], ["La", "3g", 0.7817, 0, 0.5], ["Cu", "1a", 0, 0, 0], ["Sn", "2d", "1/3", "2/3", 0.5]], "relaxed_in": "r²SCAN", "starting_structure": "a calculated one from the Alexandria database"}, "values": {"plasma_frequency_eV": 2.17, "rms_fermi_velocity_1e5_m_per_s": 2.83, "resistivity_times_mean_free_path_1e-16_ohm_m2": 31.4, "lowest_plasma_frequency_eV": 1.81, "highest_plasma_frequency_eV": 2.76, "resistivity_times_mean_free_path_along_best_axis_1e-16_ohm_m2": 20.3, "resistivity_times_mean_free_path_along_worst_axis_1e-16_ohm_m2": 43.3, "spin_polarisation_of_current_percent": 36}, "ground_state": {"method": "r²SCAN", "program": "dft", "energy_above_hull_meV_per_atom": 10, "magnetic_order": "ferromagnetic"}, "notes_on_the_results": {"notes": ["The plasma frequency is 1.81 eV in the ab plane and 2.76 along c, with a root mean square of 2.17.", "The resistivity times λ is 43.3 × 10⁻¹⁶ Ω m² in the ab plane and 20.3 along c, with a harmonic mean of 31.4.", "The mean plasma frequency is 1.79 eV for the majority spin and 1.22 eV for the minority spin, which add in squares. In these sums the two spins have 0.54 and 0.17 states per eV and atom, with root-mean-square velocities of 2.69 and 3.22 × 10⁵ m/s. With one relaxation time, the current's spin polarisation is 36%, in favour of the majority spin."]}, "run_times": {"this_property": ["r²SCAN single point with band energies, 5 runs (9 atoms, 324 k-points, spin-polarised): from 79 s (bands at 78 k-points) to 2.5 min (bands at 320 k-points) on 16 vCPUs (AMD EPYC), summing to 9.5 min.", "BoltzTraP2, band interpolation and Boltzmann transport, 3 runs (9 atoms): from 3 s (12 bands, 78 irreducible k-points) to 6 s (12 bands, 540 irreducible k-points) on 4 vCPUs (Intel Xeon), summing to 13 s.", "Together these used 2.6 vCPU-hours."]}}